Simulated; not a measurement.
{"formula": "YGaO3", "space_group": "P6_3cm", "property": "piezoelectric response", "method": {"name": "r²SCAN, from the Berry phases and stresses of strained cells, the Born charges and the vibrations at Γ, at 0 K", "program": "dft", "known_error": "In our tests of r²SCAN on three crystals like wurtzite, d₃₃ was 2 to 20% from the measured one, and a soft crystal's coefficients, or those whose electrons' and atoms' parts largely cancel, can be much further off."}, "notes": ["The coefficients are the independent ones of one domain, in Voigt's notation, with x along a and y in the plane of a and b. e is for a held strain, and d for a free crystal.", "The remaining notes are on the crystal's structure and ground state.", "A real form can lie above another if it is made at high pressure or temperature. DFT can also misrank two forms, as r²SCAN puts rutile above anatase, and hcp Co above bcc.", "The gap in r²SCAN is typically 20 to 30% too narrow, by our tests."], "caution": "Some of these results are doubtful; see the notes after them.", "structure": {"cell": {"a": 6.052, "c": 11.623}, "sites": [["Y", "2a", 0, 0, 0], ["Y", "4b", "1/3", "2/3", 0.0408], ["Ga", "6c", 0.3343, 0, 0.2743], ["O", "2a", 0, 0, 0.2957], ["O", "4b", "1/3", "2/3", 0.2566], ["O", "6c", 0.3071, 0, 0.1124], ["O", "6c", 0.3591, 0, 0.4353]], "relaxed_in": "r²SCAN", "starting_structure": "a calculated one from the Materials Project"}, "values": {"largest_longitudinal_e_C_per_m2": 0.09, "largest_longitudinal_d_pC_per_N": 0.5, "largest_shear_d_pC_per_N": 0.6, "size_of_hydrostatic_d_pC_per_N": 0.0, "largest_longitudinal_g_mV_m_per_N": 5.2, "largest_thickness_coupling_k2_percent": 0.0, "largest_shear_thickness_coupling_k2_percent": 0.0, "largest_clamped_film_e31f_C_per_m2": 0.06, "largest_harvesting_figure_GPa": 0.0, "e_C_per_m2": {"e15": 0.07, "e31": -0.01, "e33": 0.09}, "d_pC_per_N": {"d15": 0.6, "d31": -0.3, "d33": 0.5}, "elastic_constants_GPa": {"C11": 239, "C12": 112, "C13": 145, "C33": 318, "C44": 110}}, "ground_state": {"method": "r²SCAN", "program": "dft", "energy_above_hull_meV_per_atom": 38, "magnetic_order": "none"}, "notes_on_the_results": {"notes": ["The longitudinal e is largest in size along c, at +0.09 C/m². Of that, −0.04 comes from the electrons with the atoms held, and +0.13 from the atoms' shifts, to which the vibration at 155 cm⁻¹ (92% Y, by kinetic energy) gives +0.11.", "A plate's most nearly longitudinal thickness vibration has a coupling k² of under 0.1%, however the plate is cut. A shear thickness vibration's k² is under 0.1% in any cut.", "In a film that its substrate holds in the plane, the transverse coefficient e₃₁,f, which is the charge on its faces for a stretch in the plane, is up to 0.06 C/m² in size, with the film's normal along any direction 28° from c. The harvesting figure e₃₁,f²/ε is under 0.1 GPa.", "In size, the largest longitudinal d is 0.5 pC/N, along c. The largest voltage coefficient g of a plate with electrodes on its faces, which is d over the free crystal's permittivity, both along its normal, is 5.2 mV m/N, along c. The largest shear coefficient of any cut is 0.6 pC/N in size, with the field along any direction 80° from c, and the shear in a plane that contains the field. The hydrostatic coefficient, which is the polarisation that an equal pressure on all sides gives, is 0.0 pC/N in size. For a field along the polar axis, in whichever sense gives the larger result, the least of the three principal strain coefficients is −0.3 pC/N. That is no further from zero than its error of 0.8 pC/N, so its sign isn't settled.", "No total e here reaches 0.1 C/m², and two programs' values can differ by 0.02 C/m², so e and the figures that follow from it are rough.", "The remaining notes are on the crystal's structure and ground state.", "Another structure of this formula, one built by analogy in space group Pnma, lies 7 meV per atom below the crystal."]}, "run_times": {"this_property": ["r²SCAN DFPT Γ-point phonons, permittivity and Born charges with their ground state (30 atoms, 32 k-points, 144-point k-mesh for the field's response in a reduced basis): 9.2 min on 16 vCPUs (AMD EPYC).", "r²SCAN single point with Berry-phase polarisation, 4 runs (30 atoms, 48 k-points): 85 s to 1.8 min each on 4 vCPUs (AMD EPYC), summing to 6.7 min.", "r²SCAN single point with Berry-phase polarisation (30 atoms, 48 k-points): 63 s on 16 vCPUs (Intel Xeon).", "Together these used 3.2 vCPU-hours."]}}